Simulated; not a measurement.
{"formula": "LiPb(CO3)2", "space_group": "R-3", "property": "relaxed structure and formation energy", "method": {"name": "r²SCAN", "program": "dft", "known_error": "On oxides and halides in our tests, it missed measured formation enthalpies by 0.07 eV per atom and volumes by 1% on average. Its competing phases and elements may have used any of our builds. Put on one zero, their energies agreed within 0.13 meV per atom in nine of ten, but about one magnetic run in fifty ended in another state."}, "notes": ["A learned potential took the relaxation's first steps, and DFT finished it. No distortion of lower symmetry was looked for, except any that an order of spins or orbitals brings, so the crystal may be unstable against one.", "The values with spin–orbit coupling rest on a further run, with no atom moved and the spins started along c. All the others leave it out. In our tests on four compounds of Pb, formation energies lay 0.12 eV per atom below measured enthalpies on average without the coupling, and 0.03 below with it.", "Without spin–orbit coupling, which lowers free atoms of Tl, Pb, Bi and Po, the cohesive energy is too high.", "The formation energy is relative to bcc Li, fcc Pb, graphite and O₂ molecules.", "Our list of phases has no other structure of this formula, so none was compared.", "Its gap is called direct or indirect in the zone of the magnetic cell, which is twice as large as the crystal's primitive cell and folds its bands.", "r²SCAN can choose the wrong magnetic order, or give one to a crystal that really has none."], "caution": "Some of these results are doubtful; see the notes after them.", "structure": {"cell": {"a": 4.905, "c": 15.847}, "sites": [["Li", "3a", 0, 0, 0], ["Pb", "3b", 0, 0, 0.5], ["C", "6c", 0, 0, 0.254], ["O", "18f", 0.042, 0.2803, 0.7464]], "relaxed_in": "r²SCAN", "before_relaxation": {"source": "a calculated one from the Alexandria database", "space_group": "R-3", "cell": {"a": 5.002, "c": 16.31}, "sites": [["Li", "3a", 0, 0, 0], ["Pb", "3b", 0, 0, 0.5], ["C", "6c", 0, 0, 0.2539], ["O", "18f", 0.0421, 0.2776, 0.7465]]}}, "values": {"formation_energy_eV_per_atom": -1.512, "energy_above_hull_meV_per_atom": 49, "cohesive_energy_eV_per_atom": 5.18, "band_gap_eV": 0.28, "gap_is_direct": false, "least_direct_gap_eV": 0.54, "density_g_per_cm3": 5.04, "volume_Å3_per_atom": 11.01, "magnetic_order": "antiferromagnetic", "kind_of_order_is_decided_in_this_method": true, "net_moment_μB_per_formula_unit": 0.0, "formation_energy_with_spin_orbit_eV_per_atom": -1.479, "band_gap_with_spin_orbit_eV": 0.28, "dimensions_of_bonding": 3, "is_polar": false, "nearest_neighbours_Å": {"C–O": 1.28, "Li–O": 2.13, "Pb–O": 2.42}, "neighbours": {"Li": "6 O at 2.13 Å [LiO₆ octahedron]", "Pb": "6 O at 2.42 Å [PbO₆ octahedron]", "C": "3 O at 1.28 Å", "O": "1 C at 1.28 Å, 1 Li at 2.13 Å and 1 Pb at 2.42 Å"}, "shortest_distances_of_other_pairs_Å": {"Li–Pb": 3.87}, "lowest_mixture_of_other_formulas": [{"formula": "PbCO3", "space_group": "Pnma", "share_of_atoms": 0.5, "formation_energy_eV_per_atom": -1.494, "structure_is_from": "the Materials Project"}, {"formula": "Li2CO3", "space_group": "C2/c", "share_of_atoms": 0.3, "formation_energy_eV_per_atom": -2.024, "structure_is_from": "the Materials Project"}, {"formula": "CO2", "space_group": "Pa-3", "share_of_atoms": 0.15, "formation_energy_eV_per_atom": -1.365, "structure_is_from": "the Materials Project"}, {"formula": "O2", "space_group": "C2/m", "share_of_atoms": 0.05, "formation_energy_eV_per_atom": -0.028, "structure_is_from": "the Materials Project"}], "energy_above_that_mixture_meV_per_atom": 49}, "notes_on_the_results": {"notes": ["The hull is built from a list of measured and predicted phases of these elements, in the same method. Most of those were relaxed by a learned potential and then loosely by DFT, which in a few left the potential's cell as it was. Unlike the crystal, the competing phases and elements weren't searched for opposed orders of spins that no one atom holds, which could lower some of them.", "Through its 6 O, Li shares corners with 6 Pb and 6 C. Through its 6 O, Pb shares corners with 6 Li and 6 C. Through its 3 O, C shares corners with 3 Li and 3 Pb.", "Each spin is spread over several atoms or lies between them. The spin density's absolute value adds up to 1.10 μB per formula unit, and the moments within atomic spheres, without their signs, to 0.68. The state that counts as parallel spins has a net moment of 1.00 μB per formula unit.", "Spin–orbit coupling changes the gap by at most a third, and on average narrows the direct gaps by under a third of the least one, so the bands are taken not to be inverted by it.", "In r²SCAN, a gap as narrow as this crystal's is often half the real one, or less.", "By the formula's charges, its Pb has a partly filled s shell, so in the real crystal those ions may split into two valences, and have no moments. In our tests the lowest forms of BaBiO₃, SrBiO₃ and BiO₂ had two Bi sites and no moments."]}, "run_times": {"relaxation_and_ground_state": ["The learned potential PET-MAD, first guess at the structure, which DFT may not use (10 atoms): 11 s on 4 vCPUs (AMD EPYC).", "r²SCAN single point, 7 runs: from 5 s (10 atoms, 100 k-points, light settings) to 38 s (10 atoms, 800 k-points) on 4 vCPUs (Intel Xeon), summing to 96 s.", "r²SCAN single point, 3 runs (spin-polarised): from 7 s (10 atoms, 432 k-points) to 9 s (20 atoms, 64 k-points, light settings) on 16 vCPUs (Intel Xeon), summing to 24 s.", "r²SCAN relaxation (10 atoms, 196 k-points, spin-polarised, 6 steps): 10 s on 16 vCPUs (Intel Xeon).", "r²SCAN single point, 11 runs (spin-polarised): from 4 s (20 atoms, 32 k-points, light settings) to 3.3 min (20 atoms, 256 k-points) on 4 vCPUs (Intel Xeon), summing to 5.0 min.", "r²SCAN single point with band energies, 3 runs (20 atoms, spin-polarised): from 15 s (50 k-points, bands at 10 k-points) to 67 s (256 k-points, bands at 119 k-points) on 4 vCPUs (Intel Xeon), summing to 2.1 min.", "r²SCAN+SOC single point with band energies (20 atoms, 50 k-points, bands at 10 k-points): 2.2 min on 4 vCPUs (Intel Xeon).", "r²SCAN+SOC single point with band energies (20 atoms, 50 k-points, with a search for the band edges over many further k-points): 7.7 min on 16 vCPUs (Intel Xeon).", "Together these used 2.9 vCPU-hours."]}}